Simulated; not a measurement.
{"formula": "SrCu2Sn2", "space_group": "C2/m", "property": "electric field gradients and quadrupole couplings", "method": {"name": "r²SCAN", "program": "dft", "known_error": "In our tests on 74 crystals, 83 quadrupole couplings of various elements lay typically 10% from the measured ones, and within 25% four times in five, though small ones can be far off."}, "notes": ["The gradients are for atoms at rest. Vzz is the tensor's principal value of largest size. A coupling is the size of eQVzz/h, for the isotope's tabulated quadrupole moment Q (Stone, IAEA, INDC(NDS)-0833, 2021).", "Spin–orbit coupling is left out, which can move the gradients at and beside Sn. In our tests it moved some heavy elements' by next to nothing, and Bi's in Bi₂Se₃ by over half."], "caution": "Some of these results are doubtful; see the notes after them.", "structure": {"cell": {"a": 11.279, "b": 4.296, "c": 4.848, "beta": 108.04}, "sites": [["Sr", "2a", 0, 0, 0], ["Cu", "4i", 0.2595, 0, 0.862], ["Sn", "4i", 0.3539, 0, 0.4267]], "relaxed_in": "r²SCAN", "starting_structure": "a calculated one from the Materials Project"}, "values": {"sites": {"Sr": {"Vzz_1e21_V_per_m2": -3.36, "asymmetry": 0.84, "isotope": "87Sr", "quadrupole_coupling_size_MHz": 24.8, "highest_NQR_line_MHz": 3.89}, "Cu": {"Vzz_1e21_V_per_m2": 2.61, "asymmetry": 0.4, "Vzz_axis": "at 86° to its shortest bond (to Cu)", "isotope": "63Cu", "quadrupole_coupling_size_MHz": 13.9, "highest_NQR_line_MHz": 7.13}, "Sn": {"Vzz_1e21_V_per_m2": -20.4, "asymmetry": 0.91}}}, "ground_state": {"method": "r²SCAN", "program": "dft", "energy_above_hull_meV_per_atom": 0, "magnetic_order": "none"}, "notes_on_the_results": {"notes": ["By Löwdin's projections, Cu's d orbitals hold 9.75 electrons, and dxy + dx²−y² − (dxz + dyz)/2 − dz² is −0.02, with z along the axis of Vzz. These counts move charge from anions to cations, so they compare only between sites with like neighbours, and to about 0.03 electron. A positive imbalance makes Vzz more positive, but uneven p orbitals, which aren't counted, often outweigh it.", "At Sr and Sn, a coarser mesh of k-points may change the gradient by up to a quarter, or by 0.04 × 10²¹ V/m² where it is small.", "Where the asymmetry is near 1, Vzz's sign and axis say little.", "The remaining notes are on the crystal's structure and ground state.", "Learned potentials relaxed some other structures of this formula and put them higher, and DFT didn't calculate them, so one may still be lower."]}, "run_times": {"this_property": ["r²SCAN single point with electric field gradients, 2 runs (5 atoms): 6 s (1,755 k-points) and 19 s (3,840 k-points) on 16 vCPUs (AMD EPYC).", "r²SCAN single point (5 atoms, 800 k-points): 33 s on 4 vCPUs (AMD EPYC).", "Together these used 8.9 vCPU-minutes."]}}